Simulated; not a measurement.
{"formula": "K4HgNp3O12", "space_group": "Im-3m", "property": "magnetic ground state among collinear orders", "method": {"name": "r²SCAN", "program": "dft", "known_error": "On compounds of Ce, Yb and the actinides in our tests, it told rightly whether a magnet has a net moment or is an antiferromagnet in 29 of 41, and gave moments to 30 of 43 that have no magnetic order."}, "notes": ["The moments are spins alone, and a site's is that within a sphere whose radius is about 0.4 of its atom's shortest bond.", "A label such as O2 counts that element's sites, in the structure's order.", "The values with spin–orbit coupling rest on a further run, with no atom moved and the spins started along c. All the others leave it out. A small change in an actinide's spin doesn't show that the coupling matters little.", "A partly filled 5f shell has several states in r²SCAN, and a calculation can end in one that is up to 0.1 eV per atom above the lowest, with another gap and another ranking of the magnetic orders.", "The moments on neptunium are the spins alone, without the orbital moment, which opposes the spin and is usually as large or larger. The real moments on neptunium, and their order, may be quite different, or they may vanish.", "r²SCAN puts the filled 5f levels of neptunium too high and the empty ones too low, so the real gap may be much wider than r²SCAN's, as it was by 1.5 to 2 eV in our tests of three dioxides.", "With spin–orbit coupling a gap in r²SCAN is usually too narrow, so it needn't be nearer the real one than the gap without."], "caution": "Some of these results are doubtful; see the notes after them.", "structure": {"cell": {"a": 8.542}, "sites": [["K", "8c", 0.25, 0.25, 0.25], ["Hg", "2a", 0, 0, 0], ["Np", "6b", 0, 0.5, 0.5], ["O", "12d", 0.25, 0, 0.5], ["O", "12e", 0.2747, 0, 0]], "relaxed_in": "r²SCAN", "starting_structure": "a calculated one from the Alexandria database"}, "values": {"magnetic_order": "antiferromagnetic", "kind_of_order_is_decided_in_this_method": true, "net_moment_μB_per_formula_unit": 0.0, "site_moments_μB": {"Np": [0.96, -0.96], "O2": [0.04, -0.04]}, "with_spin_orbit": {"sizes_of_spin_moments_μB": {"Np": 0.89}}, "without_it_on_the_same_k_points": {"sizes_of_spin_moments_μB": {"Np": 0.96}}, "list_of_orders": [{"order": "the ground state's order (spins opposed in all of the Np–Np pairs at 4.27 Å)", "energy_meV_per_magnetic_atom": -15.2}, {"order": "spins opposed in 2/3 of the Np–Np pairs at 4.27 Å", "energy_meV_per_magnetic_atom": -12.3}, {"order": "spins opposed in 1/3 of the Np–Np pairs at 4.27 Å", "energy_meV_per_magnetic_atom": -7.4}, {"order": "parallel spins", "energy_meV_per_magnetic_atom": 0}]}, "ground_state": {"method": "r²SCAN", "program": "dft", "energy_above_hull_meV_per_atom": 7}, "notes_on_the_results": {"notes": ["By their coarse meshes of k-points, the list's energies can be several meV off.", "Spins are opposed in all of the Np–Np pairs at 4.27 Å and in none at 6.04 Å. The spins form alternating (111) layers, 2.5 Å apart. The pairs that O bridges at over 140° are Np–O–Np at 4.27 Å (180°), all opposed.", "This is the lowest state found from five collinear starts. The list's distances and energies, per Np, are from rougher runs with fewer k-points, on the structure relaxed from parallel spins. With the full k-points, and relaxed only where that promised a gain, this state lies 15.3 meV per Np below parallel spins. Relaxing this order promised next to no gain, so its structure is the one to which the parallel start relaxed. The list leaves out the state without moments, which lies at +649.", "The ground state's band edges weren't searched for again with spin–orbit coupling, so its gap with that may be too wide."]}}